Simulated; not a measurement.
{"property": "formation energy and charge levels of a defect in a 2D semiconductor or insulator", "host": "monolayer ZrS₂ (1T)", "formula": "ZrS2", "defect": "an adatom of H", "symbol": "H_ad", "series": ["Adatoms on monolayer ZrS₂, with what is put in changing", "Monolayers with H as an adatom, with the host changing"], "method": "Plane-wave PAW DFT in our DFT code, on a free-standing monolayer that repeats only in its plane, with no symmetry and no vibrations. r²SCAN+rVV10 made 80 rough relaxations in a cell of 36 sites at one k-point, from different sites, remade bonds, random moves and net spins, and from the lowest neutral shapes among 120 relaxations in the learned potential PET-MAD and in another. r²SCAN+rVV10 relaxed the lowest few at each charge in the main cell of 108 sites at Γ, and HSE06, which has no dispersion here, relaxed the lowest few of those, and each charge's shape at the next. r²SCAN+rVV10 also tried HSE06's lowest. rev-vdW-DF2 relaxed only r²SCAN+rVV10's lowest, or failing that HSE06's. Each of these three functionals has its own lattice, which is held. Forces were brought under 0.025 eV/Å. The charges from −2 to +2 were tried. The screened hybrid is a single point on HSE06's structure. It is r²SCAN with a share of exact exchange that follows the sheet's calculated screening, from 9% at short range to 100% at long range. Spin–orbit coupling is only in the values that name it, which are single points with any moment along the normal. Each listed charge's lowest state in the main cell was tested by our DFT code's search for lower electronic states. A charged cell is corrected to a lone defect by our own form of the dielectric-slab correction (after Komsa and others, Phys. Rev. X 4, 031044), with r²SCAN+rVV10's static polarisabilities and the far atoms' potentials. The large cell has 192 sites.", "lab_check_and_known_error": "This kind missed its lab check for levels, sites and ionisation energies, and passed it for the type of doping. The levels were measured by tunnelling in Mo and W dichalcogenides on substrates, while these sheets are free, and are themselves uncertain by 0.1 to 0.35 eV. With spin–orbit shifts added, HSE06's one-electron levels missed 21 measured depths by 0.30 eV on average (14% of the gap, against a mark of 10%), mostly by being shallower, and ordered 87% of clearly different pairs rightly. Its charge transition levels missed 12 by 0.29 eV (15%), the screened hybrid's by 0.27 (14%), and both ordered only 55% rightly. HSE06 had the measured type of doping in 24 of 26 cases, and the site, shape or spin in 10 of 14, some of them measured on thicker crystals, and two hosts' ionisation energies missed by 3% on average. Before doubtful measurements were set aside those were 25 of 29, 10 of 15 and, for three hosts, 6%. No formation energy was checked against a measurement. In r²SCAN+rVV10, and mostly in Mo and W dichalcogenides, a cell about twice as large moved formation energies and levels by 0.02 eV on average (under 1% of the mean energy or gap), though a shallow carrier's can move by 0.2. In that functional VASP repeated 49 formation energies to 0.02 eV on average (0.7% of their mean size), and 99 levels to under 0.01 eV (0.3% of the gap). In 59 cases from across this kind, a search with three times the starts found an HSE06 state that was over 0.1 eV lower (4% of a typical gap) at 10 of 195 charges, by up to 0.85 eV, though at none in a Mo or W dichalcogenide.", "definitions": "A defect counts as named while its guests stay near their sites and no other atom leaves its own by most of a bond. Other defects of the same atoms, such as swaps, weren't searched in full. Charge transition levels are thermodynamic, between the lowest shapes and spins found at each charge, and include the weakly screened energy of charging a sheet in vacuum. Of the band gaps, only the screened hybrid's and G₀W₀'s have that energy too, so a level just beyond another method's edge (a negative depth) can be inside a free sheet's gap. The screened hybrid's depths can be a few tenths of an eV too large, as its gap is mostly wider than G₀W₀'s and lacks spin–orbit coupling. A substrate or a dielectric would narrow the gap, and make donors and acceptors shallower. A carrier spreads over the cell if its mean weight on the outer half of the atoms is over 60% of that on all. A charge that is only such a carrier isn't counted, and a method that doesn't hold a charge has no value for its levels. A defect that is positive at mid-gap acts as a donor, and one that is negative as an acceptor, while a neutral one may still be a deep trap. There two charges are given where a level lies within 0.1 eV, and a neutral defect's spread carrier counts as given up. The screening length is 2π times the in-plane polarisability. One-electron levels are Kohn–Sham eigenvalues above that method's valence band, aligned by the far atoms with no charge correction. They're among the ten bands on either side of the last filled one, less those that spread over the cell. Without spin or spin–orbit coupling each holds two electrons. HSE06's solid reservoirs have r²SCAN+rVV10's cells, which are scaled to its own minimum unless they hold layers, chains or molecules. In a limit that is rich in one of the host's elements, the monolayer sets the other's, and no further compound is considered. A method in which the monolayer is unstable against its elements has no such limits. Heights count from the bent sheet, and nearest atoms are in Å from the defect's middle, with z along the normal. Moments are Hirshfeld's. A small v is a vacancy.", "notes": ["At the charge +2, r²SCAN+rVV10 didn't hold a further hole at the defect.", "At the charge -2, r²SCAN+rVV10 didn't hold a further electron at the defect."], "host_values": {"lattice_constants_Å": {"HSE06": [3.678], "r²SCAN+rVV10": [3.678], "rev-vdW-DF2": [3.664]}, "bonds_in_HSE06_Å": {"Zr–S": [2.56]}, "band_gap_eV": {"HSE06": 2.05, "screened hybrid": 2.86, "r²SCAN+rVV10": 1.54, "rev-vdW-DF2": 1.14, "r²SCAN+rVV10 with spin–orbit coupling": 1.49, "G₀W₀ from r²SCAN, on HSE06's structure": 2.77}, "valence_band_from_the_vacuum_eV": {"HSE06": -7.11, "screened hybrid": -7.51, "r²SCAN+rVV10": -6.8, "rev-vdW-DF2": -6.59, "r²SCAN+rVV10 with spin–orbit coupling": -6.76}, "static_screening_length_in_r²SCAN+rVV10_Å": 122.3, "carriers_trapped_by_the_perfect_sheet": {"about": "In the same cells and methods, the sheet with no defect was searched for a pair of holes or of electrons that traps itself, from joined atoms and broken bonds, and in HSE06 for a single carrier, from a few distortions. A positive depth means that they are lower trapped than in the band, and a negative one that the state is metastable. No barrier to trapping was calculated, and none of this was checked against a measurement.", "states": [{"carriers": "two holes", "structure_in_HSE06": "Of the host's atoms, these have drawn together: S–S from 3.68 to 2.08 Å. Of the host's atoms, these have drawn apart: S–Zr from 2.56 to 3.67 Å (×2). The sheet bends by 0.3 Å across the cell.", "transition": "(+2/0)", "above_the_valence_band_eV": {"HSE06": -0.04, "screened hybrid": 0.24, "r²SCAN+rVV10": -0.44}}]}, "formation_energy_eV_per_formula_unit": {"HSE06": -5.29, "r²SCAN+rVV10": -5.19, "rev-vdW-DF2": -4.7}}, "formation_energy_when_neutral_eV": {"caution": "Some of these results are doubtful; see the notes after them.", "from H₂ gas": {"HSE06": 0.88, "r²SCAN+rVV10": 0.75, "rev-vdW-DF2": 0.63, "r²SCAN+rVV10 in the large cell": 0.79}, "notes_on_the_results": {"caution": ["A carrier spreads over the cell, so this value depends on the cell's size. In r²SCAN+rVV10 it moves by +0.09 eV from Γ to the zone's boundary."]}}, "energy_released_as_the_free_neutral_atom_joins_the_sheet_eV": {"HSE06": 1.39, "r²SCAN+rVV10": 1.58, "rev-vdW-DF2": 1.8, "r²SCAN+rVV10 in the large cell": 1.55}, "charge_with_the_Fermi_level_at_mid_gap": {"HSE06": "+1", "screened hybrid": "+1", "r²SCAN+rVV10": "+1", "rev-vdW-DF2": "+1"}, "charges_stable_within_the_gap": {"HSE06": [1, 0], "screened hybrid": [1, 0, -1]}, "charge_transition_levels": [{"transition": "(+1/0)", "caution": "Some of these results are doubtful; see the notes after them.", "from_the_vacuum_eV": {"HSE06": -5.32, "screened hybrid": -5.32, "r²SCAN+rVV10": -5.49, "rev-vdW-DF2": -5.67, "r²SCAN+rVV10 with spin–orbit coupling": -5.49, "r²SCAN+rVV10 in the large cell": -5.46}, "above_the_valence_band_eV": {"HSE06": 1.79, "screened hybrid": 2.18, "r²SCAN+rVV10": 1.31, "rev-vdW-DF2": 0.92, "r²SCAN+rVV10 with spin–orbit coupling": 1.27, "r²SCAN+rVV10 in the large cell": 1.33}, "below_the_conduction_band_eV": {"HSE06": 0.27, "screened hybrid": 0.68, "r²SCAN+rVV10": 0.23, "rev-vdW-DF2": 0.21, "r²SCAN+rVV10 with spin–orbit coupling": 0.23, "r²SCAN+rVV10 in the large cell": 0.2}, "notes_on_the_results": {"caution": ["A carrier spreads over the cell, so this is a shallow, band-like level whose depth is mostly set by the cell's size, above all in the screened hybrid. In r²SCAN+rVV10 it moves by +0.07 eV from Γ to the zone's boundary."]}}, {"transition": "(0/-1)", "caution": "Some of these results are doubtful; see the notes after them.", "from_the_vacuum_eV": {"HSE06": -4.93, "screened hybrid": -5.03, "r²SCAN+rVV10": -4.85, "rev-vdW-DF2": -4.9, "r²SCAN+rVV10 with spin–orbit coupling": -4.85, "r²SCAN+rVV10 in the large cell": -4.87}, "above_the_valence_band_eV": {"HSE06": 2.18, "screened hybrid": 2.48, "r²SCAN+rVV10": 1.95, "rev-vdW-DF2": 1.69, "r²SCAN+rVV10 with spin–orbit coupling": 1.91, "r²SCAN+rVV10 in the large cell": 1.93}, "below_the_conduction_band_eV": {"HSE06": -0.12, "screened hybrid": 0.38, "r²SCAN+rVV10": -0.41, "rev-vdW-DF2": -0.56, "r²SCAN+rVV10 with spin–orbit coupling": -0.41, "r²SCAN+rVV10 in the large cell": -0.4}, "notes_on_the_results": {"caution": ["A carrier spreads over the cell at one of the two charges, so this value depends on the cell's size. In r²SCAN+rVV10 it moves by -0.06 eV from Γ to the zone's boundary. At the charge -1 the carrier is lower when spread over the cell in HSE06 and r²SCAN+rVV10, where a higher state that holds it is counted. At the charge -1 the same atoms were 0.3 eV lower as another defect, in r²SCAN+rVV10's rough search, which isn't counted."]}}], "agreement_of_the_methods": "HSE06, r²SCAN+rVV10 and rev-vdW-DF2 agree on the sign of the formation energy from the elements, and span 0.25 eV, or 28% of the largest. HSE06, screened hybrid, r²SCAN+rVV10 and rev-vdW-DF2 agree on its charge at mid-gap. From the vacuum, the 4 functionals' (+1/0) levels span 0.35 eV, or 17% of HSE06's gap. From the vacuum, the 4 functionals' (0/-1) levels span 0.18 eV, or 9% of HSE06's gap.", "states": [{"charge": 1, "method": "HSE06", "net_spin_μB": 0, "structure": "One H lies 1.29 Å beyond the sheet's outer plane of atoms, in line with a site of S along the normal, with 1 S at 1.34 Å.", "Bader_charges_e": ["H +0.09"], "one_electron_levels_in_the_gap_eV": {"HSE06": [], "r²SCAN+rVV10 with spin–orbit coupling": []}, "charge_correction_eV": 0.48, "nearest_atoms": ["H 0.00 0.00 2.63", "S 0.01 0.00 1.28", "Zr -1.96 1.14 -0.19", "Zr 0.01 -2.27 -0.19", "Zr 1.99 1.14 -0.18", "S -3.63 0.02 1.35", "S -1.80 -3.16 1.35", "S -1.82 3.15 1.35", "S 1.83 -3.16 1.35", "S 1.85 3.16 1.35", "S 3.66 0.02 1.35"]}, {"charge": 0, "method": "HSE06", "net_spin_μB": 1, "structure": "One H lies 1.29 Å beyond the sheet's outer plane of atoms, in line with a site of S along the normal, with 1 S at 1.34 Å.", "Bader_charges_e": ["H +0.07"], "electrons_spread_over_the_cell": 1, "one_electron_levels_in_the_gap_eV": {"HSE06": [], "r²SCAN+rVV10 with spin–orbit coupling": []}, "nearest_atoms": ["H 0.00 0.00 2.65", "S 0.00 0.00 1.31", "Zr -1.97 1.14 -0.15", "Zr 0.00 -2.27 -0.15", "Zr 1.97 1.14 -0.15", "S -3.65 0.01 1.37", "S -1.82 -3.17 1.37", "S -1.83 3.16 1.37", "S 1.82 -3.17 1.37", "S 1.84 3.16 1.37", "S 3.66 0.01 1.37"]}, {"charge": -1, "method": "HSE06", "net_spin_μB": 0, "structure": "One H lies 0.78 Å beyond the sheet's outer plane of atoms, in line with a site of Zr along the normal, with 1 Zr at 1.81 Å. The sheet bends by 0.2 Å across the cell.", "Bader_charges_e": ["H -0.33"], "one_electron_levels_in_the_gap_eV": {"HSE06": ["0.33: filled, 46% on S, 28% on H, 26% on Zr"], "r²SCAN+rVV10 with spin–orbit coupling": ["0.32 (×2): filled"]}, "charge_correction_eV": 0.45, "nearest_atoms": ["H 0.00 0.00 2.40", "Zr -0.01 0.00 0.59", "S 0.00 2.36 1.68", "S 2.04 -1.18 1.67", "S -2.04 -1.18 1.68"]}], "lowest_neutral_shapes_of_the_search": [{"method": "r²SCAN+rVV10, roughly, in the small cell", "above_the_lowest_eV": 0.0, "net_spin_μB": 1, "structure": "One H lies 1.35 Å beyond the sheet's outer plane of atoms, in line with a site of S along the normal, with 1 S at 1.35 Å."}, {"method": "r²SCAN+rVV10, roughly, in the small cell", "above_the_lowest_eV": 0.31, "net_spin_μB": 1, "structure": "One H lies 0.62 Å beyond the sheet's outer plane of atoms, with 1 S at 1.38 Å and 1 Zr at 2.36 Å."}, {"method": "r²SCAN+rVV10, roughly, in the small cell", "above_the_lowest_eV": 1.25, "net_spin_μB": 1, "structure": "One H lies 1.93 Å beyond the sheet's outer plane of atoms, in line with a site of S on the sheet's far side along the normal, with 3 Zr at 3.96 and 3.99 (×2) Å. No covalent bond's length joins the H to the sheet."}, {"method": "r²SCAN+rVV10, roughly, in the small cell", "above_the_lowest_eV": 1.27, "net_spin_μB": 1, "structure": "One H lies 2.19 Å beyond the sheet's outer plane of atoms, in line with a site of Zr along the normal, with 1 Zr at 3.63 Å. No covalent bond's length joins the H to the sheet."}], "run_times": ["r²SCAN+rVV10 single point in our DFT code (36 atoms): 11 s on 4 vCPUs (AMD EPYC).", "r²SCAN+rVV10 rough relaxations of the search, up to eight in turn, in our DFT code, 15 runs (37 atoms): 51 to 1,329 s each on 4 vCPUs (AMD EPYC, Intel Xeon).", "relaxations with a learned potential, and not DFT (37 atoms): 12 s on one shared H100.", "relaxations with the learned potential PET-MAD, and not DFT (37 atoms): 132 s on 16 vCPUs (AMD EPYC).", "r²SCAN+rVV10 single point in our DFT code, 5 runs (108 to 109 atoms): 44 to 92 s each on 16 vCPUs (AMD EPYC).", "r²SCAN+rVV10 relaxation in our DFT code, 8 runs (109 atoms): 99 to 449 s each on 16 vCPUs (AMD EPYC, Intel Xeon).", "HSE06 single point in our DFT code (108 atoms): 15 s on one H200.", "HSE06 relaxation in our DFT code, 5 runs (109 atoms): 12 to 32 s each on one H200.", "HSE06 search for a lower electronic state in our DFT code, 3 runs (109 atoms): 33 to 51 s each on one H200.", "r²SCAN+rVV10 search for a lower electronic state in our DFT code, 3 runs (109 atoms): 181 to 239 s each on 16 vCPUs (AMD EPYC).", "screened hybrid single point in our DFT code (108 atoms): 37 s on one H200.", "screened hybrid single point with a search for a lower electronic state in our DFT code, 3 runs (109 atoms): 42 to 124 s each on one H200.", "rev-vdW-DF2 single point in our DFT code (108 atoms): 35 s on 16 vCPUs (AMD EPYC).", "rev-vdW-DF2 relaxation with a search for a lower electronic state in our DFT code, 3 runs (109 atoms): 87 to 198 s each on 16 vCPUs (AMD EPYC, Intel Xeon).", "r²SCAN+rVV10 spin–orbit single point in our DFT code (108 atoms): 15 s on one H200.", "r²SCAN+rVV10 spin–orbit single point with a search for a lower electronic state in our DFT code, 2 runs (109 atoms): 19 to 20 s each on one H100.", "r²SCAN+rVV10 single point in our DFT code (192 atoms): 12 s on one H200.", "r²SCAN+rVV10 relaxation in our DFT code, 3 runs (193 atoms): 18 to 22 s each on one H200.", "r²SCAN+rVV10 spin–orbit single point with a search for a lower electronic state in our DFT code (109 atoms): 29 s on one H200."]}